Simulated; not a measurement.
{"title": "Diffusion of Ga through NiSi₂, by Si vacancies", "series": ["Ga in silicides, on a non-metal's site", "Guests in NiSi₂, on the Si site"], "method": "Plane-wave PAW DFT in our DFT code, in a neutral periodic cell of the ideal crystal, of fixed size, at 0 K, with no zero-point energy or spin–orbit coupling. The learned potential PET-MAD-S 1.6 proposed starting structures, and gives none of the values. r²SCAN relaxed them with quicker settings: a 2×2×2 k-mesh, a smearing of 0.2 eV, coarser grids, larger cores for a host's late metals, and plane waves that fade out around 390 eV. r²SCAN's energies are single points at those structures, on a 5×5×5 mesh (interpolated from a coarser one) with that cutoff at 510 eV and a search for lower electronic and magnetic states, and are extrapolated from a smearing of 0.1 eV to none. PBEsol, RPBE and optB86b-vdW gave single points on the coarse mesh, with spin only where r²SCAN has moments and with those structures stretched to each one's own lattice, and take r²SCAN's correction for the mesh.", "search": "The potential found 11 forms and tried 59 paths between them. r²SCAN then made 12 relaxations, screened the saddles that could matter by single points, and made 3 climbing-image elastic bands, from bent starts. No saddle's vibrations were calculated. The search allows one vacancy, within 4.9 Å of the guest, and at most one host atom on a wrong site, so it leaves out clusters of vacancies. This is diffusion through the perfect lattice, while in a real film grain boundaries are often much faster.", "definitions": "The migration barrier is the highest saddle of the lowest path found on which the guest can travel without end, over the defect's lowest form. The pair has to travel as a whole, so the vacancy must also get round the guest, or leave it and come back. A binding energy is positive where the two attract. The activation energies are the highest saddle over the lone guest on its site, with and without the cost of making the vacancy, and hold at low temperature while few guests are paired. But where a vacancy costs less than the binding energy, most guests on these sites are paired in equilibrium, so the one with equilibrium vacancies counts from the pair, and equals the migration barrier. Clusters aren't allowed for. A guest that prefers another sort of site has to pay that difference too. A removed host atom goes to a reservoir at either of two limits. Each is where the host meets that pure element (face-centred cubic Ni; diamond-cubic Si) or, if that comes first, where the other element's vacancies cost nothing. Each method has its own limits, which are named as in r²SCAN. These are outer bounds, which ignore antisites, the host's other compounds and any that the guest would form. A relaxation volume is by how much the defect would swell a free crystal, and directions are on the conventional cell's three axes.", "known_errors": "Against measurements, the main method's activation energies with equilibrium vacancies, taken at a pure element's chemical potential or midway between the two and not at these records' narrower limits, were 51% off on average (2.25 eV, and at worst 101% too high, for Mo in MoSi₂) for 10 cases in TiC, ZrC, NbC, NiAl, MoSi₂, TiSi₂, CoSi₂ and TiN, and 9 were too high. That misses our mark for the values. The other functionals erred alike. The cell's size and the search's limits explain a part. The rest, which wasn't tested, is probably that real samples are off stoichiometry, and diffuse by clusters of defects or along boundaries. So diffusion in a real film may be many decades faster. The barrier wasn't checked apart from the other terms. In tests, a final mesh 1.6 times as dense moved 9 barriers by 0.01 eV on average (0.4% of their size, and 0.03 eV at most), and 21 vacancies' formation energies by 0.03 eV on average (1.4% of their size, and 0.13 eV at most). Cells of twice the size moved 14 barriers by 0.09 eV on average (3.0% of their size, and 0.39 eV at most), and 12 vacancies' formation energies by 0.07 eV on average (2.3% of their size, and 0.29 eV at most). VASP in our DFT code's place moved 7 barriers by 0.01 eV on average (0.3% of their size, and 0.02 eV at most), and 4 vacancies' formation energies by 0.01 eV on average (0.3% of their size, and 0.02 eV at most). The search can miss a lower path or form. Of 53 routes that a test searched again, twice as hard and with other potentials, 4 ended with a saddle or a resting form over 0.1 eV lower, and 2 with one that much higher, by up to 23% of the barrier. Binding energies are less sure in proportion. The denser mesh moved 7 of them by 0.03 eV on average (9% of their size, and 0.06 eV at most), and the larger cells moved 10 by 0.04 eV (10%, and 0.14 eV at most).", "doubts": ["Some of these results are doubtful; see the notes after them."], "host": {"name": "NiSi₂", "structure": "fluorite", "space_group": "Fm-3m (225)", "r²SCAN lattice constants, Å": [5.386, 5.386, 5.386], "r²SCAN bulk modulus, GPa": 161, "supercell": "192 sites, at least 15.23 Å from their images", "formation energy, eV per atom": {"r²SCAN": -0.35, "PBEsol": -0.45, "RPBE": -0.31, "optB86b-vdW": -0.33}, "r²SCAN mean Bader charges, e": {"Ni": -0.97, "Si": 0.49}, "r²SCAN chemical potentials, in eV from the pure elements'": {"Ni-rich (where Si vacancies cost nothing)": {"Ni": -0.71, "Si": -0.17}, "Si-rich": {"Ni": -1.05, "Si": 0.0}}}, "values": {"migration barrier, eV": {"r²SCAN": 1.38, "PBEsol": 1.25, "RPBE": 1.19, "optB86b-vdW": 1.16}, "vacancy's formation energy, eV": {"against pure Si": {"r²SCAN": 0.17, "PBEsol": 0.71, "RPBE": 0.59, "optB86b-vdW": 0.56}, "Ni-rich (where Si vacancies cost nothing)": {"r²SCAN": 0.0, "PBEsol": 0.03, "RPBE": 0.12, "optB86b-vdW": 0.07}, "Si-rich": {"r²SCAN": 0.17, "PBEsol": 0.71, "RPBE": 0.59, "optB86b-vdW": 0.56}}, "activation energy with equilibrium vacancies, eV": {"Ni-rich (where Si vacancies cost nothing)": {"r²SCAN": 1.44, "PBEsol": 1.35, "RPBE": 1.39, "optB86b-vdW": 1.32}, "Si-rich": {"r²SCAN": 1.61, "PBEsol": 2.02, "RPBE": 1.86, "optB86b-vdW": 1.81}}, "binding energy of the lowest pair, eV": {"r²SCAN": -0.06, "PBEsol": -0.07, "RPBE": -0.08, "optB86b-vdW": -0.08}, "activation energy at a fixed concentration of vacancies, eV": {"r²SCAN": 1.44, "PBEsol": 1.32, "RPBE": 1.27, "optB86b-vdW": 1.25}, "r²SCAN binding energy of a pair 4.66 Å apart, eV": -0.06, "the path's highest hop that moves the guest": {"in which": "the guest moves 2.35 Å", "its top over the lowest pair, eV": {"r²SCAN": 0.79, "PBEsol": 0.69, "RPBE": 0.6, "optB86b-vdW": 0.61}}, "directions": "That barrier is for travel in all three dimensions.", "agreement": "r²SCAN, PBEsol, RPBE and optB86b-vdW put the migration barrier from 1.16 to 1.38 eV, a spread of 16% of r²SCAN's value."}, "rates": {"about": "Each is log₁₀ of a rate in s⁻¹, as ν exp(−E/kT) with that functional's energy. ν is 6 THz, the frequency in a sine-shaped well of the limiting hop's r²SCAN height, length and mass. That leaves out the entropy and the number of equivalent hops, which can add two or more decades, and an error of 0.1 eV is 0.75 decades at 400 °C.", "one pair's passages over the highest saddle": {"100 °C": {"r²SCAN": -5.8, "PBEsol": -4.0, "RPBE": -3.4, "optB86b-vdW": -2.9}, "400 °C": {"r²SCAN": 2.5, "PBEsol": 3.5, "RPBE": 3.8, "optB86b-vdW": 4.1}, "800 °C": {"r²SCAN": 6.3, "PBEsol": 6.9, "RPBE": 7.2, "optB86b-vdW": 7.3}}}, "the lowest form, in r²SCAN": {"form": "The guest is on a site of Si, 0.01 Å from its centre. Empty site: Si (4.7 Å from the guest).", "guest's nearest atoms' distances, Å": {"Ni": [2.39, 2.39, 2.39, 2.41], "Si": [2.69, 2.69, 2.69, 2.69, 2.69, 2.69]}, "guest's Bader charge, e": 0.5, "guest's Bader volume, Å³": 12.6, "guest's moment, μB": 0.0, "relaxation volume, Å³": -8.1, "atoms around the guest (x y z from it, Å)": "Ni 1.38 1.38 -1.39; Ni -1.39 1.38 1.38; Ni 1.38 -1.39 1.38; Ni -1.39 -1.39 -1.39; Si 2.69 0.01 0.01; Si 0.01 0.01 2.69; Si 0.01 2.69 0.01; Si -2.69 0.00 0.00; Si 0.00 -2.69 0.00; Si 0.00 0.00 -2.69"}, "the highest saddle, in r²SCAN": {"on a hop in which": "an atom of Si moves 2.48 Å", "that atom's nearest atoms' distances, Å": {"Ni": [2.11, 2.12]}, "guest's nearest atoms' distances, Å": {"Ni": [2.38, 2.4, 2.43, 2.44], "Si": [2.66, 2.7, 2.7, 2.72, 2.74, 2.81]}, "guest's Bader charge, e": 0.48, "guest's Bader volume, Å³": 13.1, "guest's moment, μB": 0.0, "relaxation volume, Å³": -4.9, "atoms around the guest (x y z from it, Å)": "Ni -1.39 1.46 1.28; Ni 1.40 -1.54 1.20; Ni -1.38 -1.37 -1.45; Ni 1.39 1.38 -1.45; Si -2.66 0.02 -0.04; Si 0.02 2.70 -0.06; Si 2.70 -0.01 -0.04; Si -0.02 -2.72 -0.10; Si 0.01 0.01 -2.74; Si 1.36 0.15 2.45"}, "path": {"about": "Energies here are r²SCAN's with the quicker settings, over form A, which is the lowest with the final ones. These hops can be repeated without end, and each round advances the guest by 1.9 Å along [0 1 -1] on average.", "forms": {"A": {"energy, eV": 0.0, "form": "The guest is on a site of Si, 0.01 Å from its centre. Empty site: Si (4.7 Å from the guest)."}, "B": {"energy, eV": 0.07, "form": "The guest is on a site of Si, 0.01 Å from its centre. Empty site: Si (3.8 Å from the guest)."}, "C": {"energy, eV": 0.09, "form": "The guest is on a site of Si, 0.17 Å from its centre. Empty site: Si (2.5 Å from the guest)."}}, "hops": [{"from": "B", "to": "C", "in which": "an atom of Si moves 2.48 Å", "top, eV": 1.38}, {"from": "C", "to": "C", "in which": "the guest moves 2.35 Å", "top, eV": 0.8}, {"from": "C", "to": "B", "in which": "an atom of Si moves 2.48 Å", "top, eV": 1.38}]}, "notes_on_the_results": {"doubts": ["A host atom's hop limits the path, and atoms can take wrong sites well under its top. Cycles with two host atoms on wrong sites weren't tried, so the barrier is an upper bound."]}, "run_times": ["r²SCAN relaxation of the perfect supercell, in our DFT code (192 atoms): 103 s on 16 vCPUs (AMD EPYC).", "r²SCAN single points at the full cutoff, on the fine mesh with a search for lower electronic states, and on the coarse mesh, in our DFT code, 7 runs (191 to 192 atoms): 66 to 80 s each on one H100.", "single points in PBEsol, RPBE, optB86b-vdW, in our DFT code, 4 runs (191 to 192 atoms): 13 to 54 s each on one H100.", "relaxations of a reference crystal or molecule in each functional, in our DFT code, 8 runs (1 to 8 atoms): 6 to 79 s each on 8 vCPUs (AMD EPYC).", "a search for forms and paths with the learned potential PET-MAD-S 1.6, which only proposes structures (191 atoms): 1,405 s on 16 vCPUs (AMD EPYC).", "a stretch of the search for the lowest path, which is many r²SCAN relaxations and elastic bands, in our DFT code (191 atoms): 101 s on one H100.", "a search for single sites' forms with the learned potential PET-MAD-S 1.6, which only proposes structures, 2 runs (191 to 192 atoms): 189 to 417 s each on 8 vCPUs (AMD EPYC, Intel Xeon).", "r²SCAN relaxations of one site, in our DFT code, 2 runs (191 to 192 atoms): 175 to 251 s each on 8 vCPUs (AMD EPYC, Intel Xeon 6975P-C)."]}